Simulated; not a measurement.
{"formula": "Ge3(PO4)F3", "space_group": "R3", "property": "dielectric response", "method": {"name": "r²SCAN perturbation theory, at 0 K", "program": "dft", "known_error": "In our tests against measurements, in r²SCAN, electronic permittivities of main-group and closed-shell compounds were typically 4% too high (65 crystals)."}, "notes": ["The indices and the reflectance, at normal incidence, hold well below the gap and above the vibrations, and the polarisability is by Clausius and Mossotti's relation. A single permittivity is a mean over directions, and the single index and the reflectance follow from the mean electronic permittivity. The principal indices are listed lowest first, and the birefringence is their spread.", "Tensors have x along a and y in the plane of a and b, and a Born tensor is that of the atom at its site's listed position, with a row for each direction of the field. An element's sites are numbered in the structure's order.", "The listed frequencies are harmonic, at Γ and transverse, with each degenerate set given once, and a negative one is imaginary. Stability away from Γ wasn't calculated.", "The remaining notes are on the crystal's structure and ground state.", "The gap in r²SCAN is typically 20 to 30% too narrow, by our tests."], "caution": "Some of these results are doubtful; see the notes after them.", "structure": {"cell": {"a": 11.607, "c": 4.557}, "sites": [["Ge", "9b", 0.1005, 0.5391, 0], ["P", "3a", 0, 0, 0.8659], ["O", "3a", 0, 0, 0.529], ["O", "9b", 0.0938, 0.9507, 0.9725], ["F", "9b", 0.1299, 0.3965, 0.0701]], "relaxed_in": "r²SCAN", "starting_structure": "a calculated one from the Open Quantum Materials Database"}, "values": {"static_permittivity": null, "electronic_permittivity": 3.02, "ionic_permittivity": null, "refractive_index": 1.74, "principal_refractive_indices": [1.733, 1.733, 1.748], "birefringence": 0.015, "reflectance_below_the_gap": 0.073, "electronic_polarisability_Å3_per_formula_unit": 17.0, "static_permittivity_tensor": null, "electronic_permittivity_tensor": [[3.0, 0, 0], [0, 3.0, 0], [0, 0, 3.05]], "born_charges_e": [{"site": "Ge", "mean": 2.76, "tensor": [[2.67, 0.54, 0.09], [0.45, 2.8, 0.13], [0.34, 0.17, 2.83]]}, {"site": "P", "mean": 3.92, "tensor": [[3.7, -0.13, 0], [0.13, 3.7, 0], [0, 0, 4.37]]}, {"site": "O1", "mean": -2.29, "tensor": [[-1.92, 0.16, 0], [-0.16, -1.92, 0], [0, 0, -3.02]]}, {"site": "O2", "mean": -1.87, "tensor": [[-2.19, 0.7, -1.06], [0.4, -1.06, 0.36], [-0.86, 0.59, -2.36]]}, {"site": "F", "mean": -1.44, "tensor": [[-1.12, 0.73, -0.28], [1.14, -2.28, 0.76], [-0.58, 0.82, -0.91]]}], "infrared_active_frequencies_cm-1": [-50, 64, 91, 106, 117, 137, 184, 232, 245, 248, 292, 339, 400, 403, 466, 541, 597, 987, 1009, 1033], "permittivity_that_each_adds": null, "other_optical_frequencies_cm-1": [], "highest_polar_longitudinal_frequency_cm-1": 1094}, "ground_state": {"method": "r²SCAN", "program": "dft", "energy_above_hull_meV_per_atom": 24, "magnetic_order": "none"}, "notes_on_the_results": {"notes": ["The static permittivity is too unsure to count as a result. A vibration at Γ is imaginary, at 50i cm⁻¹, so in r²SCAN the crystal would distort, unless zero-point motion or heat holds it. The ions' response holds only at a minimum. From the electrons and the real vibrations alone, the static permittivity would be 8.32 in the plane of a and b and 13.0 along c, with a mean of 9.87. That leaves out a polar vibration that came out imaginary or at zero, so a real crystal's value may be far higher for a field along that vibration's dipole.", "The lowest optical vibration's kinetic energy is 66% Ge and 24% O, and the highest one's 61% O and 38% P.", "By site, the lowest vibration's kinetic energy is 66% Ge and 17% O1.", "The remaining notes are on the crystal's structure and ground state.", "The crystal's relaxation moved far from the starting structure."]}, "run_times": {"this_property": ["r²SCAN DFPT Γ-point phonons, permittivity and Born charges with their ground state (11 atoms, 54 k-points, further k-points of its own for the field's response): 21 s on 16 vCPUs (AMD EPYC)."]}}